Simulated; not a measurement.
{"formula": "BaGa2SiS6", "space_group": "P1", "property": "spin–orbit splittings at the band edges", "method": {"name": "r²SCAN with spin–orbit coupling", "program": "dft", "known_error": "In our tests on 11 semiconductors with no atom heavier than tellurium, r²SCAN's split-off energies were typically 5% under the measured ones (in Carrier and Wei, arXiv:cond-mat/0403409), while its gaps are usually too narrow, and its spin splittings have had only one test against measurement (Sakano et al., arXiv:1205.3005)."}, "notes": ["The bands, and so the gap, were made self-consistent with spin–orbit coupling, with no atom moved.", "Coordinates of k are in the reciprocal axes of the conventional cell.", "The remaining notes are on the crystal's structure and ground state.", "The gap in r²SCAN is typically 20 to 30% too narrow, by our tests."], "structure": {"cell": {"a": 6.167, "b": 6.251, "c": 6.412, "alpha": 99.25, "beta": 104.03, "gamma": 98.06}, "sites": [["Ba", "1a", 0, 0, 0], ["Ga", "1a", 0.5269, 0.3882, 0.8246], ["Ga", "1a", 0.7881, 0.527, 0.418], ["Si", "1a", 0.3709, 0.8157, 0.5566], ["S", "1a", 0.1132, 0.5954, 0.2998], ["S", "1a", 0.2443, 0.1177, 0.5805], ["S", "1a", 0.4237, 0.7284, 0.8695], ["S", "1a", 0.5669, 0.2587, 0.1388], ["S", "1a", 0.6794, 0.8636, 0.4655], ["S", "1a", 0.8668, 0.4395, 0.7527]], "relaxed_in": "r²SCAN", "starting_structure": "a calculated one from the Materials Project"}, "values": {"r²SCAN_gap_without_the_coupling_eV": 3.24, "r²SCAN_gap_with_the_coupling_eV": 3.24, "valence_top_at": "near k = (0.27, 0.27, 0.25)", "conduction_bottom_at": "zone-boundary point k = (0, 0.5, −0.5)", "valence_spin_splitting_meV": 6, "conduction_spin_splitting_meV": 0, "conduction_spin_splitting_coefficient_α_eV_Å": "under 0.05"}, "measured": ["Measured on BaGa2SiS6 (trigonal, R3): band gap 3.75 eV.", "Measured on BaGa2SiS6 (alloy, R3): band gap 3.75 eV."], "ground_state": {"method": "r²SCAN", "program": "dft", "energy_above_hull_meV_per_atom": 0, "magnetic_order": "none"}, "notes_on_the_results": {"notes": ["Without the coupling, neither edge is a threefold level that lies clear of the other bands, so no split-off energy is given.", "Spins at the valence edge: the band's two branches lie 6.3 meV apart. The edge is a valley away from the k-points at which time reversal makes them meet, so it has no linear coefficient.", "Spins at the conduction edge: the band's two branches lie within 1 meV of each other. Near the zone-boundary point k = (0, 0.5, −0.5) they have no splitting that is linear in k, or one with a coefficient under 0.05 eV Å. The fit gives about 0.019, which is too small to be resolved here."]}, "run_times": {"this_property": ["r²SCAN+SOC single point with band energies (10 atoms, 48 k-points, with a search for the band edges over many further k-points): 41 s on 16 vCPUs (AMD EPYC)."]}}